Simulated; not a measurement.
{"formula": "HfTaFe", "space_group": "I4mm", "property": "Bader charges", "method": {"name": "r²SCAN, with Bader's analysis of the density", "program": "our DFT code", "known_error": "In our tests on over 100 crystals, our DFT code's and VASP's mean charges of an element differed by 0.01 e in the median, and by about 0.3 e at most, in perchlorates, where our DFT code's match a calculation with all the electrons."}, "notes": ["A Bader charge is not an oxidation state: in a salt it's usually smaller, and in an alloy it also counts how the atoms share the space.", "Our own script averages the atoms' charges, and gives any maximum of the density on a bond between two like atoms of a non-metal or metalloid to those atoms.", "Electrons between the atoms, as in an electride, count as an atom's unless the density has a maximum there.", "The values leave out spin–orbit coupling.", "The remaining notes are on the crystal's structure and ground state.", "r²SCAN puts the magnetic metals Cr, Fe and Co too low in energy beside many of their compounds, so one that has been made can seem unstable, most of all where that element is among its competing phases.", "r²SCAN can give a metal moments that are too large, or that the real one lacks, and can choose the wrong order."], "values": {"mean_charges_e": {"Hf": 1.02, "Ta": 0.0, "Fe": -1.02}, "mean_basin_volumes_Å3": {"Hf": 15.2, "Ta": 18.7, "Fe": 16.0}}, "structure": {"cell": {"a": 3.137, "c": 10.151}, "sites": [["Hf", "2a", 0, 0, 0], ["Ta", "2a", 0, 0, 0.304], ["Fe", "2a", 0, 0, 0.6647]], "relaxed_in": "r²SCAN", "starting_structure": "a calculated one from the Alexandria database"}, "ground_state": {"method": "r²SCAN", "program": "our DFT code", "energy_above_hull_meV_per_atom": 96, "magnetic_order": "ferromagnetic"}, "run_times": {"this_property": ["Our DFT code, r²SCAN single point with Bader charges (3 atoms, 4,608 k-points, spin-polarised): 2.2 min on 4 vCPUs (Intel Xeon)."]}}